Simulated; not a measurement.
{"formula": "BaCoTeO5", "space_group": "C2/c", "property": "Bader charges", "method": {"name": "r²SCAN+U (U = 2.3 eV on Co), with Bader's analysis of the density", "program": "our DFT code", "known_error": "In our tests on over 100 crystals, our DFT code's and VASP's mean charges of an element differed by 0.01 e in the median, and by about 0.3 e at most, in perchlorates, where our DFT code's match a calculation with all the electrons."}, "notes": ["A Bader charge is not an oxidation state: in a salt it's usually smaller, and in an alloy it also counts how the atoms share the space.", "Our own script averages the atoms' charges, and gives any maximum of the density on a bond between two like atoms of a non-metal or metalloid to those atoms.", "The values leave out spin–orbit coupling.", "The remaining notes are on the crystal's structure and ground state.", "In our tests on oxides, the gap in r²SCAN with a U missed measured ones by 0.5 eV on average, and was about as often too wide as too narrow.", "r²SCAN+U can choose the wrong magnetic order, or give one to a crystal that really has none."], "structure": {"cell": {"a": 6.959, "b": 9.649, "c": 7.454, "beta": 112.23}, "sites": [["Ba", "4e", 0, 0.3367, 0.25], ["Co", "4e", 0, 0.6924, 0.25], ["Te", "4a", 0, 0, 0], ["O", "4e", 0, 0.0605, 0.25], ["O", "8f", 0.0912, 0.1843, 0.5873], ["O", "8f", 0.2154, 0.4389, 0.9225]], "relaxed_in": "r²SCAN+U (U = 2.3 eV on Co)", "starting_structure": "a calculated one from the Alexandria database"}, "values": {"mean_charges_e": {"Ba": 1.63, "Co": 1.39, "Te": 3.45, "O": -1.29}, "mean_basin_volumes_Å3": {"Ba": 23.3, "Co": 11.9, "Te": 8.5, "O": 14.4}}, "ground_state": {"method": "r²SCAN+U", "program": "our DFT code", "energy_above_hull_meV_per_atom": 32, "magnetic_order": "antiferromagnetic"}, "run_times": {"this_property": ["Our DFT code, r²SCAN+U single point with Bader charges (32 atoms, 90 k-points, spin-polarised): 80 s on 16 vCPUs (AMD EPYC)."]}}